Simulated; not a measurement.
{"formula": "Y4C7", "space_group": "P2_1/c", "property": "lattice thermal conductivity", "of": {"temperature_K": 600}, "method": {"name": "the phonons' Boltzmann equation with three-phonon, four-phonon and isotope scattering, and wave-like tunnelling between branches, on forces from r²SCAN", "program": "The DFT code, phono3py 4.13 and FourPhonon 1.3, with our own scripts for the force constants", "known_error": "In our test of r²SCAN near 300 K on 44 crystals that are bonded in three dimensions, it lay typically 13% above single crystals' measured values and 50% above polycrystals', and one in ten was off by a factor of 2."}, "notes": ["The conductivity is a mean over directions, for the perfect lattice as it is at 0 K, whether or not that survives to this temperature.", "The force constants were fitted to the forces in 70 randomly displaced supercells, with Born charges found by perturbation theory with r²SCAN.", "The strongest bonds set the cubic forces' share, which says little of a loosely held atom.", "The carriers' medians are weighted by the heat that each mode carries, and that of the free path needn't be the product of the other two. These medians follow whichever modes still carry the heat, so more scattering can raise them.", "The carriers' speed along a direction is only its part that way, and the figures that name no direction are of the mean.", "Branches are counted from the lowest at each wavevector.", "The phonons' mesh has 99 wavevectors, and a listed mode's share of the heat is that of all its equivalent wavevectors together. The modes nearest Γ also stand for the longer waves that the mesh misses, so their shares, and those of the lowest frequencies, depend on the mesh.", "Tunnelling between branches is in the conductivity, and is left out of the shares of the heat and of the medians.", "An element's sites are numbered in the order in which the structure lists them.", "Wavevectors q are in the reciprocal axes of the conventional cell.", "The remaining notes are on the crystal's structure and ground state.", "In an intermetallic compound, boride, carbide or silicide of a transition metal, the gap in r²SCAN can be too wide as well as too narrow."], "structure": {"cell": {"a": 3.708, "b": 12.607, "c": 13.778, "beta": 98.74}, "sites": [["Y", "4e", 0.1247, 0.0392, 0.3817], ["Y", "4e", 0.1326, 0.1959, 0.7896], ["Y", "4e", 0.2642, 0.7373, 0.4924], ["Y", "4e", 0.3008, 0.015, 0.1077], ["C", "4e", 0.1674, 0.6405, 0.3243], ["C", "4e", 0.2084, 0.1169, 0.95], ["C", "4e", 0.2456, 0.1101, 0.5484], ["C", "4e", 0.3033, 0.6515, 0.243], ["C", "4e", 0.3749, 0.671, 0.1521], ["C", "4e", 0.4099, 0.5837, 0.7714], ["C", "4e", 0.4147, 0.1043, 0.6396]], "relaxed_in": "r²SCAN", "starting_structure": "a calculated one from the Materials Project"}, "values": {"conductivity_W_per_m_K": 2.5, "conductivity_by_axis_W_per_m_K": {"a": 3.9, "b": 1.6, "c": 2.1}, "principal_conductivities_W_per_m_K": [1.6, 2.0, 3.9], "isotopically_pure_conductivity_W_per_m_K": 2.5, "conductivity_in_100_nm_grains_W_per_m_K": 2.1, "conductivity_by_axis_within_one_100_nm_grain_W_per_m_K": {"a": 3.2, "b": 1.4, "c": 1.7}, "frequency_below_which_heat_is_carried_in_100_nm_grains_cm-1": {"50%": 75, "90%": 171}, "percent_of_heat_by_the_lowest_three_branches_in_100_nm_grains": 48, "lattice_thermal_diffusivity_mm2_per_s": 1.0, "isochoric_heat_capacity_MJ_per_m3_K": 2.51, "heat_carriers": {"median_free_path_nm": 18, "median_speed_km_per_s": 3.0, "median_lifetime_ps": 5.8, "percent_of_heat_capacity_that_carries_half_the_heat": 0.57}, "heat_carriers_along_the_best_direction": {"median_speed_km_per_s": 2.1, "median_lifetime_ps": 3.9, "percent_of_heat_capacity_that_carries_half_the_heat": 0.85}, "heat_carriers_along_the_worst_direction": {"median_speed_km_per_s": 2.2, "median_lifetime_ps": 7.8, "percent_of_heat_capacity_that_carries_half_the_heat": 0.21}, "frequency_below_which_heat_is_carried_cm-1": {"50%": 65, "90%": 155}, "percent_of_heat_by_frequency_cm-1": {"0 to 50": 28, "50 to 75": 33, "75 to 100": 13, "100 to 125": 11, "125 to 150": 4, "150 to 175": 3, "175 to 200": 2, "200 to 225": 2, "over 225": 4}, "percent_of_heat_by_branch": {"1": 21, "2": 22, "3": 11, "4": 5, "5": 11, "6": 2, "7 to 132": 27}, "modes_that_carry_the_most_heat": [{"branch": 3, "at": "q = (1/11, 0, 0)", "equivalent_wavevectors": 2, "frequency_cm-1": 53, "speed_km_per_s": 6.2, "lifetime_ps": 14, "percent_of_heat": 6.1}, {"branch": 2, "at": "q = (1/11, 1/3, 0)", "equivalent_wavevectors": 4, "frequency_cm-1": 45, "speed_km_per_s": 3.4, "lifetime_ps": 18, "percent_of_heat": 4.4}, {"branch": 5, "at": "q = (0, 0, 1/3)", "equivalent_wavevectors": 2, "frequency_cm-1": 57, "speed_km_per_s": 5.9, "lifetime_ps": 7.8, "percent_of_heat": 3.3}, {"branch": 5, "at": "q = (1/11, 0, −1/3)", "equivalent_wavevectors": 2, "frequency_cm-1": 71, "speed_km_per_s": 5.9, "lifetime_ps": 7.9, "percent_of_heat": 3.1}, {"branch": 1, "at": "q = (1/11, 0, 0)", "equivalent_wavevectors": 2, "frequency_cm-1": 32, "speed_km_per_s": 3.7, "lifetime_ps": 17, "percent_of_heat": 2.8}, {"branch": 2, "at": "q = (1/11, 1/3, −1/3)", "equivalent_wavevectors": 4, "frequency_cm-1": 51, "speed_km_per_s": 3.3, "lifetime_ps": 13, "percent_of_heat": 2.8}, {"branch": 2, "at": "q = (0, 0, 1/3)", "equivalent_wavevectors": 2, "frequency_cm-1": 30, "speed_km_per_s": 3.6, "lifetime_ps": 17, "percent_of_heat": 2.7}, {"branch": 1, "at": "q = (1/11, 1/3, 0)", "equivalent_wavevectors": 4, "frequency_cm-1": 42, "speed_km_per_s": 3.3, "lifetime_ps": 12, "percent_of_heat": 2.6}], "heat_capacity_weighted_anharmonic_linewidth_percent_of_frequency": 3.7, "that_linewidth_without_four_phonon_scattering_percent": 2.4, "cubic_forces_at_classical_thermal_displacements_percent_of_harmonic": 22, "four_phonon_percent_of_heat_carrying_phonons_scattering": 12, "tunnelling_percent_of_conductivity": 18}, "ground_state": {"method": "r²SCAN", "program": "dft", "energy_above_hull_meV_per_atom": 0, "magnetic_order": "none"}, "notes_on_the_results": {"notes": ["The direction of the lowest principal value lies along b.", "The conductivity would be 15% higher without four-phonon scattering, and 1% lower in the relaxation-time approximation.", "Our own correction for the longest sound waves, which phono3py's mesh samples poorly, gives 16% of the conductivity.", "The grains' walls are taken to scatter every phonon. The conductivity in grains includes 0.46 W/(m K) of tunnelling, which was calculated again with the walls' scattering added to the modes' widths. The values by axis within one grain include tunnelling.", "Tunnelling isn't calculated again for the mean values without four-phonon scattering and with one isotope of each element, but is held at 0.46 W/(m K).", "By the fitted force constants, the lowest optical mode at Γ is 63 cm⁻¹, with 90% of its kinetic energy on Y (32% on Y1 and 27% on Y4); and the lowest mode of the waves that double the cell, at q = (0, 1/2, 0), is 40 cm⁻¹, moving the atoms mostly along c, with 83% of its kinetic energy on Y (26% on Y1 and 20% on Y2) and 17% on C. A mode can be low because its atoms are heavy, so these shares needn't show which atom is held most loosely.", "A separate calculation of its harmonic spectrum, by frozen waves, found no imaginary mode at its own wavevectors."]}, "run_times": {"this_property": ["Drawing of randomly displaced supercells: 6 s on 4 vCPUs (AMD EPYC).", "r²SCAN single point, 27 runs: from 47 s (132 atoms, 5 k-points) to 4.2 min (132 atoms, 2×2×2 k-mesh) on 4 vCPUs, summing to 54 min.", "r²SCAN single point, 8 runs: from 3 s (220 atoms, 2 k-points) to 4 s (220 atoms, 2×2×2 k-mesh) on one H100 GPU, summing to 28 s.", "r²SCAN single point, 39 runs: from 23 s (132 atoms, 5 k-points) to 2.3 min (176 atoms, 2×2×2 k-mesh) on 16 vCPUs, summing to 45 min.", "r²SCAN DFPT permittivity and Born charges with their ground state (44 atoms, 40 k-points, further k-points of its own for the field's response): 3.6 min on 16 vCPUs (AMD EPYC).", "phono3py and FourPhonon, phonon Boltzmann transport with three-phonon scattering and randomly sampled four-phonon processes, after a fit of force constants to given forces (44 atoms, 99 three-phonon q-points): 24 min on 16 vCPUs (AMD EPYC).", "Together these used 23 vCPU-hours and 28 s of an H100."]}}